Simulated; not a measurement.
{"formula": "Y4SnGeTe2", "space_group": "I-4m2", "property": "relaxed structure and formation energy", "method": {"name": "r²SCAN+rVV10", "program": "dft"}, "notes": ["A learned potential took the relaxation's first steps, and DFT finished it. No distortion of lower symmetry was looked for, except any that an order of spins or orbitals brings, so the crystal may be unstable against one.", "The values with spin–orbit coupling rest on a further run, with no atom moved. All the others leave it out.", "The hull is built from a list of measured and predicted phases of these elements, in the same method. Most of those were relaxed by a learned potential and then loosely by DFT, which in a few left the potential's cell as it was.", "In our tests the cohesive energies of 22 transition metals missed by 0.4 eV per atom on average, and a compound carries its elements' errors in proportion.", "The states at the Fermi level are averaged over about 0.1 eV.", "A label such as Y1 counts that element's sites, in the structure's order.", "Our list of phases has no other structure of this formula, so none was compared."], "values": {"formation_energy_eV_per_atom": -1.333, "energy_above_hull_meV_per_atom": 35, "cohesive_energy_eV_per_atom": 5.07, "band_gap_eV": 0.0, "states_at_fermi_level_per_eV_per_atom": 0.13, "unenhanced_sommerfeld_coefficient_mJ_per_K2_per_mol_of_atoms": 0.3, "density_g_per_cm3": 5.84, "volume_Å3_per_atom": 28.53, "magnetic_order": "none", "formation_energy_with_spin_orbit_eV_per_atom": -1.33, "band_gap_with_spin_orbit_eV": 0.0, "states_at_fermi_level_with_spin_orbit_per_eV_per_atom": 0.13, "dimensions_of_bonding": 3, "is_polar": false, "nearest_neighbours_Å": {"Y–Ge": 2.89, "Y–Sn": 3.01, "Y–Te": 3.05}, "neighbours": {"Y1": "1 Sn at 3.01 Å, 2 Ge at 3.05 Å and 3 Te (2 at 3.05 and 1 at 3.13 Å)", "Y2": "1 Ge at 2.89 Å, 2 Sn at 3.05 Å and 3 Te (2 at 3.05 and 1 at 3.25 Å)", "Sn": "6 Y (2 at 3.01 and 4 at 3.05 Å) [octahedron, angles 87 to 93°]", "Ge": "6 Y (2 at 2.89 and 4 at 3.05 Å) [octahedron]", "Te1": "6 Y (4 at 3.05 and 2 at 3.13 Å) [TeY₆ octahedron, angles 87 to 93°]", "Te2": "6 Y (4 at 3.05 and 2 at 3.25 Å) [TeY₆ octahedron]"}, "lowest_mixture_of_other_formulas": [{"formula": "Y3GeTe2", "space_group": "C2/m", "share_of_atoms": 0.75, "formation_energy_eV_per_atom": -1.526, "structure_is_by_analogy": true}, {"formula": "YSn", "space_group": "Cmcm", "share_of_atoms": 0.25, "formation_energy_eV_per_atom": -0.891, "structure_is_by_analogy": true}], "energy_above_that_mixture_meV_per_atom": 35}, "structure": {"cell": {"a": 6.098, "c": 12.277}, "sites": [["Y", "4e", 0, 0, 0.2454], ["Y", "4f", 0, 0.5, 0.0148], ["Sn", "2a", 0, 0, 0], ["Ge", "2c", 0, 0.5, 0.25], ["Te", "2b", 0, 0, 0.5], ["Te", "2d", 0, 0.5, 0.75]], "relaxed_in": "r²SCAN+rVV10", "before_relaxation": {"source": "a calculated one from the Alexandria database", "space_group": "I-4m2", "cell": {"a": 6.125, "c": 12.323}, "sites": [["Y", "4e", 0, 0, 0.2463], ["Y", "4f", 0, 0.5, 0.0137], ["Sn", "2a", 0, 0, 0], ["Ge", "2c", 0, 0.5, 0.25], ["Te", "2b", 0, 0, 0.5], ["Te", "2d", 0, 0.5, 0.75]]}}, "notes_on_the_results": {"notes": ["Through its 3 Te, each Y shares edges with 2 Y, and corners with 11 Y (Y–Te–Y 87 to 180°). That count leaves out Sn and Ge.", "The formation energy is relative to hcp Y (ferromagnetic in r²SCAN+rVV10, unlike the real metal; the moments lower that metal by about 40 meV per Y atom), grey Sn, diamond Ge and trigonal Te.", "No lower state came from starting with parallel spins.", "It has no gap, as the valence and conduction bands overlap, by at least 0.50 eV.", "With spin–orbit coupling it has no gap, as the valence and conduction bands overlap by at least 0.64 eV. Without it there is none, as they overlap by at least 0.50 eV. The two overlaps come from different k-points, so a change in them needn't all be the coupling's."], "on_the_method": {"known_error": "On compounds with a large volume per atom in our tests, it missed measured formation enthalpies by 0.06 eV per atom and volumes by 1.7% on average. Its competing phases and elements may have used any of our builds. Put on one zero, their energies agreed within 0.13 meV per atom in nine of ten, but about one magnetic run in fifty ended in another state."}}, "run_times": {"relaxation_and_ground_state": ["The learned potential PET-MAD, first guess at the structure, which DFT may not use (8 atoms): 9 s on 4 vCPUs (AMD EPYC).", "r²SCAN+rVV10 single point, 5 runs (8 atoms): from 9 s (36 k-points, spin-polarised) to 20 s (392 k-points) on 4 vCPUs (AMD EPYC), summing to 64 s.", "r²SCAN+rVV10 relaxation (8 atoms, 200 k-points, 5 steps): 10 s on 16 vCPUs (AMD EPYC).", "r²SCAN+rVV10 single point with band energies, 2 runs (8 atoms, 200 k-points): 10 s (bands at 112 k-points) and 18 s (bands at 303 k-points) on 16 vCPUs (AMD EPYC).", "r²SCAN+rVV10 single point with band energies, 2 runs (8 atoms, 200 k-points): 15 s (bands at 20 k-points) and 16 s (bands at 23 k-points) on 4 vCPUs (AMD EPYC).", "r²SCAN+rVV10 single point with density of states (8 atoms, 75 k-points, 600-point k-mesh for the density of states): 19 s on 4 vCPUs (AMD EPYC).", "r²SCAN+rVV10+SOC single point with density of states (8 atoms, 75 k-points, 600-point k-mesh for the density of states): 16 s on 16 vCPUs (AMD EPYC).", "r²SCAN+rVV10+SOC single point with band energies (8 atoms, 75 k-points, bands at 11 k-points): 7 s on 16 vCPUs (AMD EPYC).", "Together these used 24 vCPU-minutes."]}}